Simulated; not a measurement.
{"formula": "Rh2TiGa", "space_group": "I4/mmm", "property": "plasma frequency and Fermi velocity", "method": {"name": "r²SCAN", "program": "The DFT code and BoltzTraP2 26.3.1", "known_error": "In our tests on 28 metals, its plasma frequencies missed the measured ones by 13% in the median and were mostly too high, most of all in the magnets Fe and FeSn, at 1.7 and 2.6 times the measured."}, "notes": ["BoltzTraP2 interpolated the bands from 330 irreducible k-points. The sums over the Fermi surface are at 300 K, without spin–orbit coupling. The plasma frequency is Drude's, unscreened. All electrons are taken to have one mean free path λ, which isn't calculated. Correlations that make electrons heavier are left out."], "caution": "Some of these results are doubtful; see the notes after them.", "structure": {"cell": {"a": 4.092, "c": 6.704}, "sites": [["Rh", "4d", 0, 0.5, 0.25], ["Ti", "2a", 0, 0, 0], ["Ga", "2b", 0, 0, 0.5]], "relaxed_in": "r²SCAN", "starting_structure": "a calculated one from the Open Quantum Materials Database"}, "values": {"plasma_frequency_eV": 4.5, "rms_fermi_velocity_1e5_m_per_s": 6.3, "resistivity_times_mean_free_path_1e-16_ohm_m2": 15.4, "lowest_plasma_frequency_eV": 1.42, "highest_plasma_frequency_eV": 7.53, "resistivity_times_mean_free_path_along_best_axis_1e-16_ohm_m2": 5.56, "resistivity_times_mean_free_path_along_worst_axis_1e-16_ohm_m2": 138}, "ground_state": {"method": "r²SCAN", "program": "dft", "energy_above_hull_meV_per_atom": 0, "magnetic_order": "none"}, "notes_on_the_results": {"notes": ["The plasma frequency is 1.42 eV in the ab plane and 7.53 along c, with a root mean square of 4.50. On their own k-mesh, these sums have 0.27 states per eV and atom at the Fermi level.", "The resistivity times λ is 138 × 10⁻¹⁶ Ω m² in the ab plane and 5.56 along c, with a harmonic mean of 15.4.", "Its free electrons move almost only along one direction. Such a metal often opens a gap by a Peierls distortion, which needs a larger cell or less symmetry than the relaxation allows."]}, "run_times": {"this_property": ["r²SCAN single point with band energies, 3 runs (4 atoms, 800 k-points): from 8 s (bands at 126 k-points) to 12 s (bands at 320 k-points) on 4 vCPUs (AMD EPYC), summing to 31 s.", "BoltzTraP2, band interpolation and Boltzmann transport, 2 runs (4 atoms, 4 bands): 8 s (126 irreducible k-points) and 11 s (330 irreducible k-points) on 4 vCPUs (Intel Xeon).", "Together these used 3.3 vCPU-minutes."]}}